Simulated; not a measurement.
{"title": "On fluorinated rutile SnO₂(110), with 9.3 F per nm², one Sn atom takes 1 py", "sort": "ligand addition", "process": "A model of a step in thermal atomic layer etching. Materials and reagents are varied systematically, so this pair needn't be a known or workable etch.", "surface": "fluorinated rutile SnO₂(110), with 9.3 F per nm². The reacting atom is one of the top Sn atoms, chosen for its bonds to F. It starts with 5 O and 1 F as neighbours, of which 1 F is terminal.", "notation": "Each energy is that of its equation's right side less the left, so it's negative where energy is released. What isn't in square brackets is a gas. py is pyridine.", "series": [{"series": "On fluorides and fluorinated surfaces, a metal atom takes 1 py", "what_changes": "the surface", "here": "fluorinated rutile SnO₂(110), with 9.3 F per nm²"}, {"series": "On fluorinated rutile SnO₂(110), with 9.3 F per nm², one Sn atom takes 1 of a neutral base", "what_changes": "the ligand", "here": "py"}, {"series": "On fluorinated rutile SnO₂(110), with 9.3 F per nm², one Sn atom takes one py after another", "what_changes": "their number", "here": 1}], "method": {"slab": "The slab was cut from the bulk crystal, with 4 trilayers, of which the lowest 2 are held. Some of the top layer's O were each exchanged for two F, at places that were sought with the learned potential PET-MAD and ranked in r²SCAN+rVV10. Its back has the same ending, which is held too. For this record DFT relaxed all but the 78 held atoms of the slab's 156 (Sn₄₈O₈₄F₂₄), in a periodic cell of 11.71 by 11.71 Å at 70° (1.29 nm²) that is 35 Å high.", "dft": "Plane-wave PAW DFT in our DFT code, with a cutoff of 570 eV (around which the plane waves fade out), the Γ point alone, Gaussian smearing of 0.02 eV and a dipole correction. Each gas is one molecule in a box, at the same cutoff. Structures were converged on r²SCAN+rVV10's own forces, to 0.03 eV/Å unless a doubt says otherwise, by our optimiser, in which a learned potential only chooses the next point. Each energy is then a single point with a search for lower electronic states, magnetic ones included. The values in HSE06-D3(BJ), rev-vdW-DF2, RPBE and ωB97M-V are such single points on r²SCAN+rVV10's structures, and not those methods' own minima or saddles. RPBE has no dispersion term, so can put a state that dispersion binds, as it does a large adsorbed molecule, far too high.", "search": "Each changed surface was searched with the potential PET-MAD-S 1.6, learned from r²SCAN without spin, with D3(BJ) added, in 240 to 768 relaxations from random starts, short hot dynamics, ligands placed anew and hops of anions. Only forms in which every ligand is whole and bonded to the reacting atom, and no other metal atom has moved by over 1.6 Å, were counted. Those counts include a deeper search, from new starts and with more moves of anions, for the surface without its Sn atom and 4 F. The vacancy was also searched without the limit on moves, which gained 0.1 eV at most. More starts were then made from these states' forms and their relatives' (with other ligands, or more or fewer, on this slab or a like one), and most were first relaxed and ranked with a second learned potential. Such a start led DFT to the given form of [the surface with 1 py on its Sn atom]. This record's counts and times leave out that ranking, and the starts that weren't kept. Molecules' shapes and spins were searched with the learned potential OrbMol-v2. DFT relaxed the lowest one or few of each, and its own lowest is given. A lower form may exist."}, "known_errors": ["This sort of step hasn't been checked against measurements on surfaces.", "A search with twice the effort and another seed led DFT to a form of one of the changed surfaces over 0.1 eV lower in 11 of 46 repeated cases (by up to 1.33 eV). Those repeats were made without any deeper search. On halides, slabs with 1.5 to 2.1 times the atoms changed 12 cases' energies by 0.076 eV on average (2.1% of their mean size), and by at most 0.22. VASP, on the same structures and where it found the same total moments, changed 26 cases' energies by 0.035 eV on average (1.3% of their mean size), and by at most 0.18. A finer k-mesh changed 24 cases' energies by 0.007 eV on average (0.2% of their mean size), and by at most 0.08.", "With two or more ligands on the atom, one search alone can miss a far lower form. ", "Molecules and crystals passed our check of the changes between like cases, against measured or tabulated enthalpies, which include the vibrations that these energies lack. r²SCAN+rVV10's mean errors, with their shares of the enthalpies' mean size, were 0.17 eV (5%) for 19 sublimations of halides, 0.10 eV (9%) for 13 gaseous dimers and adducts, 0.31 eV (33%) for 9 gas reactions that each exchange two to four F for Cl (half of it from InF₃ alone) and 0.33 eV (35%) for 4 reactions that form gaseous acetylacetonates. In the first two groups its values mostly lie above the enthalpies. On r²SCAN+rVV10's structures the four shares were 4, 8, 50 and 52% in HSE06-D3(BJ); 11, 10, 39 and 46% in rev-vdW-DF2; 43, 42, 41 and 53% in RPBE; 4, 5, 35 and 24% in ωB97M-V.", "Energies are electronic ones, extrapolated to no smearing, with no zero-point, thermal or entropy terms and no spin–orbit coupling. They hold for this slab and coverage, and the slab's size wasn't varied for this case.", "These are differences between minima. No barrier was calculated, nor any decomposition of the ligands, and each gas is the one written molecule, though some would condense or form larger ones."], "doubts": ["Binding on this face changes with the number of layers. On the bare slab, split water is bound about 0.1 eV (6%) more weakly than with five or six."], "values": [{"quantity": "energy to take up the last ligand", "definition": "[the starting surface] + pyridine → [the surface with 1 py on its Sn atom]", "eV": {"r²SCAN+rVV10": -0.91, "HSE06-D3(BJ)": -0.83, "rev-vdW-DF2": -0.74, "RPBE": 0.39, "ωB97M-V": -0.92}, "agreement": "The 4 methods with dispersion agree on the sign, and span 0.18 eV, or 20% of r²SCAN+rVV10's value. RPBE, without dispersion, has the opposite sign to r²SCAN+rVV10."}, {"quantity": "energy for the atom to leave with its ligands", "definition": "[the surface with 1 py on its Sn atom] → [the surface without its Sn atom and 4 F] + SnF₄(py)", "eV": {"r²SCAN+rVV10": 5.41, "HSE06-D3(BJ)": 5.23, "rev-vdW-DF2": 4.15, "RPBE": 1.4, "ωB97M-V": 5.53}, "agreement": "The 4 methods with dispersion agree on the sign, and span 1.38 eV, or 26% of r²SCAN+rVV10's value. RPBE, without dispersion, has the same sign as r²SCAN+rVV10."}, {"quantity": "energy for the atom to leave as its plain halide", "definition": "[the starting surface] → [the surface without its Sn atom and 4 F] + SnF₄", "eV": {"r²SCAN+rVV10": 5.96, "HSE06-D3(BJ)": 5.73, "rev-vdW-DF2": 4.69, "RPBE": 2.67, "ωB97M-V": 5.98}, "agreement": "The 4 methods with dispersion agree on the sign, and span 1.29 eV, or 22% of r²SCAN+rVV10's value. RPBE, without dispersion, has the same sign as r²SCAN+rVV10."}, {"quantity": "energy of the whole removal from this site", "definition": "[the starting surface] + pyridine → [the surface without its Sn atom and 4 F] + SnF₄(py)", "eV": {"r²SCAN+rVV10": 4.5, "HSE06-D3(BJ)": 4.41, "rev-vdW-DF2": 3.41, "RPBE": 1.79, "ωB97M-V": 4.62}, "agreement": "The 4 methods with dispersion agree on the sign, and span 1.21 eV, or 27% of r²SCAN+rVV10's value. RPBE, without dispersion, has the same sign as r²SCAN+rVV10."}], "notes": ["In the search for the surface with 1 py on its Sn atom, the learned potential met a form 0.82 eV below the given one, in which a ligand was no longer bonded to the reacting atom, and which DFT didn't calculate. That form was passed over, so the state may be metastable.", "With 1 py, 1 of the surface's own F has gone to a new site, and that state's energy includes this, on which the methods can differ much."], "states": {"about": "All of these are r²SCAN+rVV10's, unless a key names another method. An atom's number is its place in the cell, and a bonded neighbour is any atom within about 1.3 times the sum of the covalent radii. A slab's gap and edges are those of the whole thin slab at its k-points, surface states and underside included, so they aren't the material's own. Where a molecule has no bound empty level, its LUMO is a state of its box. The dipole is the whole cell's, and is positive where its positive end is on top. Numbers differ from state to state. Positions are those of the reacting atom, its ligands and their bonded neighbours, or of the atoms around a vacancy, with the vacuum along +z.", "each": [{"state": "the starting surface", "formula": "Sn₄₈O₈₄F₂₄", "bonded_neighbours_Å": {"Sn139": "F151 1.90, O109 2.09, O123 2.09, O131 2.09, O127 2.09, O121 2.09"}, "bonds_that_tie_it_to_the_surface_Å": {"Sn139": [2.09, 2.09, 2.09, 2.09, 2.09]}, "bader_charges_e": {"Sn139": 2.65}, "gap_eV": {"r²SCAN+rVV10": 2.17, "HSE06-D3(BJ)": 3.29}, "band_edges_from_the_vacuum_eV": {"r²SCAN+rVV10": {"highest_filled": -9.93, "lowest_empty": -7.76}, "HSE06-D3(BJ)": {"highest_filled": -10.93, "lowest_empty": -7.64}}, "dipole_e_Å": -0.01, "positions_Å": "O109 7.16 0.92 16.07; O121 9.24 0.74 18.04; O123 6.62 -1.09 18.04; O127 5.08 1.10 18.04; O131 7.70 2.94 18.04; Sn139 7.16 0.92 18.15; F151 7.16 0.92 20.05"}, {"state": "the surface with 1 py on its Sn atom", "formula": "Sn₄₈C₅H₅NO₈₄F₂₄", "other_starts_relaxed_by_dft_lie_higher_by_eV": [1.24, 1.24, 1.26, 1.27], "bonded_neighbours_Å": {"Sn139": "O131 2.04, O123 2.07, O109 2.08, O127 2.08, O121 2.09, N157 2.20"}, "bonds_that_tie_it_to_the_surface_Å": {"Sn139": [2.04, 2.07, 2.08, 2.08, 2.09]}, "ligands'_bonds_to_metal_atoms_Å": ["py: N157–Sn139 2.20"], "rise_from_its_starting_place_Å": -0.02, "bader_charges_e": {"Sn139": 2.56, "N157": -1.38, "sum over the ligands": 0.25}, "gap_eV": {"r²SCAN+rVV10": 1.6, "HSE06-D3(BJ)": 2.2}, "band_edges_from_the_vacuum_eV": {"r²SCAN+rVV10": {"highest_filled": -7.64, "lowest_empty": -6.04}, "HSE06-D3(BJ)": {"highest_filled": -8.1, "lowest_empty": -5.9}}, "dipole_e_Å": 1.22, "positions_Å": "O109 7.18 0.88 16.05; O121 9.24 0.71 18.10; O123 6.63 -1.07 18.09; O127 5.09 1.13 18.06; O131 7.74 2.88 17.92; Sn139 7.17 0.93 18.13; N157 7.15 0.96 20.33; C158 6.06 1.37 20.99; C159 6.02 1.45 22.37; C160 7.15 1.10 23.09; C161 8.29 0.68 22.40; C162 8.26 0.63 21.03; H163 5.19 1.62 20.40; H164 5.12 1.79 22.85; H165 7.15 1.15 24.17; H166 9.19 0.40 22.92; H167 9.12 0.35 20.46"}, {"state": "pyridine", "formula": "C₅H₅N", "bader_charges_e": {"N1": -1.24}}, {"state": "the surface without its Sn atom and 4 F", "formula": "Sn₄₇O₈₄F₂₀", "other_starts_relaxed_by_dft_lie_higher_by_eV": [0.21, 0.46], "bonded_neighbours_Å": {"O109": "Sn85 1.97, Sn90 1.98", "O121": "Sn135 1.94, Sn143 1.95", "O131": "Sn136 1.94, Sn143 1.95", "O123": "Sn139 1.95, Sn133 1.95", "O127": "Sn139 1.95, Sn134 1.95", "Sn139": "O123 1.95, O127 1.95, O110 2.01, O126 2.16, O129 2.16", "Sn143": "O131 1.95, O121 1.95, O111 2.01, O122 2.11, O132 2.11", "Sn133": "O123 1.95, O128 2.04, O117 2.05, O115 2.06, F144 2.09, F149 2.15"}, "gap_eV": {"r²SCAN+rVV10": 1.68, "HSE06-D3(BJ)": 2.74}, "dipole_e_Å": 1.01, "positions_Å": "O109 7.17 0.92 16.01; O121 9.44 0.78 18.42; O123 6.51 -1.29 18.44; O127 4.86 1.07 18.44; O131 7.81 3.11 18.42; Sn133 7.75 -2.73 18.02; Sn139 4.66 -0.83 18.03; Sn143 9.67 2.67 18.02"}, {"state": "SnF₄(py)", "formula": "SnC₅H₅NF₄", "other_starts_relaxed_by_dft_lie_higher_by_eV": [0.1], "bonded_neighbours_Å": {"Sn1": "F3 1.90, F4 1.91, F2 1.92, F5 1.92, N6 2.24"}, "bader_charges_e": {"Sn1": 2.7, "F2": -0.73, "F3": -0.71, "F4": -0.72, "F5": -0.73, "N6": -1.35}, "homo_lumo_gap_eV": {"r²SCAN+rVV10": 4.93, "HSE06-D3(BJ)": 5.73}, "positions_Å": "Sn1 7.86 8.08 7.81; F2 9.21 9.04 6.84; F3 7.06 7.29 6.27; F4 8.43 6.47 8.67; F5 6.24 8.86 8.47; N6 8.78 9.09 9.59; C7 8.05 9.28 10.70; C8 8.61 9.80 11.85; C9 9.96 10.13 11.85; C10 10.71 9.93 10.70; C11 10.08 9.41 9.58; H12 7.01 9.01 10.63; H13 8.00 9.93 12.73; H14 10.42 10.54 12.74; H15 11.76 10.18 10.66; H16 10.60 9.24 8.65"}, {"state": "SnF₄", "formula": "SnF₄", "bonded_neighbours_Å": {"Sn1": "F5 1.88, F4 1.88, F2 1.88, F3 1.88"}, "bader_charges_e": {"Sn1": 2.72, "F5": -0.68}}]}, "run_times": ["r²SCAN+rVV10 relaxation in our DFT code, with the learned potential PET-MAD choosing the steps, 11 runs (151 to 167 atoms): 72 to 784 s each on 16 vCPUs (AMD EPYC, AMD EPYC 9755, Intel Xeon).", "r²SCAN+rVV10 single point in our DFT code, with a search for lower electronic states, 11 runs (151 to 167 atoms): 98 to 426 s each on 16 vCPUs (AMD EPYC, AMD EPYC 9755, Intel Xeon).", "search for low forms with the learned potential PET-MAD and D3(BJ), 5 runs (151 to 167 atoms): 2,344 to 5,797 s each on 16 vCPUs (AMD EPYC, Intel Xeon).", "search for low forms with the learned potential PET-MAD and D3(BJ) (156 atoms): 2,001 s on 32 vCPUs (Intel Xeon).", "rev-vdW-DF2 single point in our DFT code, with a search for lower electronic states, 4 runs (151 to 167 atoms): 67 to 197 s each on 16 vCPUs (AMD EPYC, AMD EPYC 9755, Intel Xeon).", "RPBE single point in our DFT code, with a search for lower electronic states, 4 runs (151 to 167 atoms): 55 to 148 s each on 16 vCPUs (AMD EPYC, AMD EPYC 9755, Intel Xeon).", "HSE06-D3(BJ) single point in our DFT code, with a search for lower electronic states (156 atoms): 15 s on one H200.", "ωB97M-V single point in our DFT code, with a search for lower electronic states (156 atoms): 35 s on one H200.", "HSE06-D3(BJ) single point in our DFT code, with a search for lower electronic states (167 atoms): 21 s on one H100.", "ωB97M-V single point in our DFT code, with a search for lower electronic states (167 atoms): 56 s on one H100.", "search for a molecule's low forms with the learned potential OrbMol-v2, 3 runs (5 to 16 atoms): 13 to 51 s each on 8 vCPUs (AMD EPYC, Intel Xeon).", "r²SCAN+rVV10 relaxation of a molecule in our DFT code, with the learned potential OrbMol-v2 choosing the steps, 4 runs (5 to 16 atoms): 15 to 208 s each on 16 vCPUs (AMD EPYC, Intel Xeon).", "r²SCAN+rVV10 single point of a molecule in our DFT code, with a search for lower electronic states, 2 runs (5 to 11 atoms): 35 to 74 s each on 8 vCPUs (AMD EPYC).", "rev-vdW-DF2 single point of a molecule in our DFT code, with a search for lower electronic states, 2 runs (5 to 11 atoms): 20 to 30 s each on 8 vCPUs (AMD EPYC).", "RPBE single point of a molecule in our DFT code, with a search for lower electronic states, 2 runs (5 to 11 atoms): 10 to 16 s each on 8 vCPUs (AMD EPYC).", "HSE06-D3(BJ) single point of a molecule in our DFT code, with a search for lower electronic states (11 atoms): 37 s on 8 vCPUs (AMD EPYC).", "ωB97M-V single point of a molecule in our DFT code, with a search for lower electronic states (11 atoms): 92 s on 8 vCPUs (AMD EPYC).", "HSE06-D3(BJ) single point in our DFT code, with a search for lower electronic states, 2 runs (151 atoms): 732 to 964 s each on 16 vCPUs (AMD EPYC, Intel Xeon).", "ωB97M-V single point in our DFT code, with a search for lower electronic states, 2 runs (151 atoms): 1,204 to 1,850 s each on 16 vCPUs (AMD EPYC, Intel Xeon).", "r²SCAN+rVV10 single point of a molecule in our DFT code, with a search for lower electronic states, 2 runs (16 atoms): 70 to 156 s each on 16 vCPUs (AMD EPYC, Intel Xeon).", "rev-vdW-DF2 single point of a molecule in our DFT code, with a search for lower electronic states (16 atoms): 32 s on 16 vCPUs (AMD EPYC).", "RPBE single point of a molecule in our DFT code, with a search for lower electronic states (16 atoms): 21 s on 16 vCPUs (AMD EPYC).", "HSE06-D3(BJ) single point of a molecule in our DFT code, with a search for lower electronic states (16 atoms): 14 s on one H100.", "ωB97M-V single point of a molecule in our DFT code, with a search for lower electronic states (16 atoms): 23 s on one H100.", "HSE06-D3(BJ) single point of a molecule in our DFT code, with a search for lower electronic states (5 atoms): 10 s on one H200.", "ωB97M-V single point of a molecule in our DFT code, with a search for lower electronic states (5 atoms): 13 s on one H200."]}